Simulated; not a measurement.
{"formula": "Ag2TeF6", "space_group": "P4_2/mnm", "property": "Seebeck coefficient against doping and temperature", "of": {"carriers": "holes"}, "method": {"name": "Boltzmann equation at a constant relaxation time, on r²SCAN's bands with spin–orbit coupling", "program": "The DFT code and BoltzTraP2 26.3.1", "known_error": "In our only tests with gaps over 1 eV in r²SCAN, on three oxides and TiCoSb, whose gaps reach 2.2 eV, it fell short of all 14 measured coefficients, typically by a third. Our checks add no k-points between the lines that a note describes, so a value can occasionally be off by several times what they show, above all where many bands cross near an edge, as in a supercell."}, "notes": ["Each mass is that of one parabolic band with as many holes and the same conductivity or Seebeck coefficient.", "While one sign of carrier conducts, the coefficient depends on how the relaxation time changes with energy, and not on its length. The second set of values has scattering in proportion to the density of states, which in doped crystals missed measurements by more, nearly always falling short, and sometimes had the wrong sign.", "The highest power factor is sought among the dopings of 10¹⁷ to 10²¹ per cm³ that give the coefficient the carriers' own sign, and leave the Fermi level within 0.5 eV of the gap.", "Doping only moves the Fermi level in the static crystal's bands, which is crude at 10²¹ per cm³. Phonon drag and polarons are left out, and whether the crystal can be so doped or so heated isn't calculated.", "The remaining notes are on the crystal's structure and ground state.", "r²SCAN puts Cu's and Ag's filled d levels too high, so such a compound's gap is typically 1 to 2 eV too narrow, and can close."], "caution": "Some of these results are doubtful; see the notes after them.", "values": {"net_doping_per_cm3": [1e+18, 1e+19, 1e+20, 1e+21], "seebeck_coefficient_microvolt_per_K": {"300 K": [690, 492, 293, 97], "600 K": [743, 545, 346, 146], "900 K": [771, 573, 374, 173]}, "seebeck_coefficient_with_scattering_by_density_of_states_microvolt_per_K": {"300 K": [694, 495, 297, 101], "600 K": [746, 548, 349, 147], "900 K": [770, 571, 372, 169]}, "seebeck_coefficient_by_axis_microvolt_per_K": {"a": {"300 K": [691, 492, 294, 97], "600 K": [744, 545, 346, 146], "900 K": [771, 572, 374, 173]}, "c": {"300 K": [617, 418, 223, 84], "600 K": [726, 528, 333, 170], "900 K": [805, 607, 411, 232]}}, "conductivity_over_relaxation_time_1e18_per_ohm_m_s": {"300 K": [0.011, 0.11, 1.1, 11], "600 K": [0.011, 0.11, 1.1, 11], "900 K": [0.011, 0.11, 1.1, 11]}, "conductivity_over_relaxation_time_by_axis_1e18_per_ohm_m_s": {"a": {"300 K": [0.016, 0.16, 1.6, 17], "600 K": [0.017, 0.17, 1.7, 17], "900 K": [0.016, 0.16, 1.6, 16]}, "c": {"300 K": [0.00026, 0.0026, 0.023, 0.13], "600 K": [0.00018, 0.0018, 0.017, 0.16], "900 K": [0.00018, 0.0018, 0.018, 0.19]}}, "fermi_level_below_the_valence_band_top_eV": {"300 K": [-0.15, -0.09, -0.03, 0.07], "600 K": [-0.34, -0.22, -0.1, 0.05], "900 K": [-0.54, -0.36, -0.18, 0.03]}, "conductivity_mass_in_electron_masses": {"300 K": [2.6, 2.6, 2.6, 2.5], "600 K": [2.5, 2.5, 2.5, 2.5], "900 K": [2.6, 2.6, 2.6, 2.6]}, "seebeck_mass_in_electron_masses": {"300 K": [4.6, 4.6, 4.5, 3.5], "600 K": [3.5, 3.5, 3.4, 2.9], "900 K": [2.9, 2.9, 2.8, 2.5]}, "highest_power_factor_over_relaxation_time_1e10_W_per_m_K2_s": {"300 K": 13, "600 K": 25, "900 K": 32}, "doping_at_that_power_factor_per_cm3": {"300 K": 4e+20, "600 K": 7e+20, "900 K": 9e+20}, "seebeck_coefficient_at_that_power_factor_microvolt_per_K": {"300 K": 170, "600 K": 173, "900 K": 180}, "gap_of_these_bands_eV": 2.82}, "structure": {"cell": {"a": 5.33, "c": 10.876}, "sites": [["Ag", "4e", 0, 0, 0.3356], ["Te", "2a", 0, 0, 0], ["F", "4f", 0.2758, 0.2758, 0], ["F", "8j", 0.3163, 0.3163, 0.3567]], "relaxed_in": "r²SCAN", "starting_structure": "a calculated one from the Open Quantum Materials Database"}, "ground_state": {"method": "r²SCAN", "program": "dft", "energy_above_hull_meV_per_atom": 91, "magnetic_order": "none"}, "notes_on_the_results": {"notes": ["The bands have a gap of 2.82 eV, against a gap of 2.92 eV without spin–orbit coupling.", "Within 0.3 eV of their top, the valence bands have maxima at A (one valley, shared by 2 bands). Valleys with a barrier of under 15 meV between them count as one. Where two bands cross, the interpolation can make the crossing look like a valley.", "The sums count the calculated bands' states within 1.2 eV of the band edges, with BoltzTraP2's limit on the Fermi function's argument (fd._FD_XMAX) set to 60. For the second set, our script finds the mean squared velocity at each energy in bins of 0.005 meV, on up to eight randomly shifted k-meshes.", "BoltzTraP2 interpolated the bands from 387 k-points that symmetry leaves distinct, and misses further points near the edges by about 1 meV. The crystal's lattice planes lie up to 10.9 Å apart, so each k-point near a band edge was put on a line of 16 across the zone, at right angles to those planes. As a check, the sums were repeated with lines of half as many, and with a Fourier series that is smoother from one line to the next, each time with other random shifts. That changes the given tables of Seebeck coefficients and conductivities by 3% or less, with a coefficient's size taken as at least 86 μV/K and at most 500.", "The values without an axis are for grains of all orientations side by side. It can conduct under 5% as well along c as it does at best, so the coefficient there is of little use."]}, "run_times": {"this_property": ["r²SCAN+SOC single point with band energies, 3 runs (18 atoms, 36 k-points): from 11 s (bands at 4 k-points) to 69 s (bands at 110 k-points) on 16 vCPUs (Intel Xeon), summing to 95 s.", "r²SCAN+SOC single point with band energies, 2 runs (18 atoms, 36 k-points): 80 s (bands at 148 k-points) and 2.7 min (bands at 147 k-points) on 16 vCPUs (Intel Xeon).", "BoltzTraP2, band interpolation and Boltzmann transport, 3 runs (18 atoms, 14 bands): from 16 s to 19 s (both of those: 387 irreducible k-points) on 4 vCPUs (AMD EPYC), summing to 53 s.", "BoltzTraP2, band interpolation and search for valleys (18 atoms, 14 bands, 98 irreducible k-points): 2 s on 4 vCPUs (Intel Xeon).", "Together these used 94 vCPU-minutes."]}}